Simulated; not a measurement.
{"formula": "BaTi(PO4)2", "space_group": "P-3m1", "property": "phonon spectrum", "method": {"name": "harmonic phonons by finite displacements in r²SCAN", "program": "Our DFT code for the forces and phonopy 4.13 for the interpolation, with our own scripts for the force constants and sums", "known_error": "In our tests of r²SCAN, 11 of 136 crystals with a measured structure had an imaginary mode, and in 7 crystals whose lowest mode was at 20i to 73i cm⁻¹, VASP's lay within 9 cm⁻¹ of it."}, "notes": ["The force constants are from frozen waves at 4 distinct wavevectors, on a superlattice that is at least 10 Å across.", "The LO–TO splitting is from Born charges and ε∞ found by perturbation theory in our DFT code with r²SCAN.", "The optical frequencies at Γ are without the shift of the longitudinal modes.", "The zone's boundary is listed only where a wave doubles the cell.", "The dispersion's lines are in the reciprocal axes of the conventional cell, and run from Γ up to the wave that doubles the primitive cell. A point with * is interpolated, which is least sure for the lowest branches, and can make a real mode imaginary. At ζ = 0 the longitudinal modes have their shift for that direction.", "A negative frequency is an imaginary one.", "The remaining notes are on the crystal's structure and ground state.", "The gap in r²SCAN is typically 20 to 30% too narrow, by our tests."], "caution": "Some of these results are doubtful; see the notes after them.", "values": {"has_imaginary_modes": true, "most_imaginary_frequency_cm-1": -91, "most_imaginary_at": "Γ", "highest_frequency_cm-1": 1207, "optical_frequencies_at_gamma_cm-1": [-91, 49, 49, 73, 73, 120, 143, 167, 167, 228, 228, 276, 298, 298, 368, 368, 425, 425, 436, 510, 555, 587, 587, 612, 612, 950, 950, 957, 957, 1052, 1070, 1108, 1200], "highest_longitudinal_frequency_at_gamma_cm-1": 1203, "frequencies_at_zone_boundary_cm-1": {"A": [-91, -56, -56, 62, 62, 70, 70, 89, 128, 143, 185, 185, 214, 214, 283, 300, 300, 373, 373, 422, 422, 481, 554, 556, 584, 584, 614, 614, 950, 950, 956, 956, 1063, 1071, 1200, 1202], "M": [-58, 52, 55, 75, 96, 103, 162, 163, 167, 191, 219, 233, 248, 277, 278, 282, 295, 343, 362, 399, 411, 417, 520, 541, 582, 615, 619, 633, 952, 961, 990, 1039, 1047, 1116, 1130, 1207], "L": [-55, 70, 75, 84, 101, 104, 148, 168, 173, 206, 214, 227, 230, 272, 278, 289, 291, 348, 356, 397, 404, 430, 517, 541, 584, 604, 618, 642, 952, 961, 995, 1039, 1042, 1120, 1121, 1202]}, "dispersion_cm-1": {"(ζ, 0, 0)": {"ζ = 0": [-91, 0, 0, 0, 49, 49, 73, 78, 120, 143, 167, 185, 228, 228, 276, 298, 367, 368, 425, 425, 436, 451, 510, 555, 587, 587, 612, 612, 950, 957, 957, 1052, 1070, 1108, 1151, 1200], "ζ = 1/4*": [-65, 50, 56, 66, 93, 103, 108, 122, 155, 167, 199, 216, 230, 231, 252, 301, 356, 358, 381, 410, 414, 438, 511, 548, 577, 605, 621, 629, 952, 958, 975, 1046, 1056, 1110, 1143, 1204], "ζ = 1/2": [-58, 52, 55, 75, 96, 103, 162, 163, 167, 191, 219, 233, 248, 277, 278, 282, 295, 343, 362, 399, 411, 417, 520, 541, 582, 615, 619, 633, 952, 961, 990, 1039, 1047, 1116, 1130, 1207]}, "(ζ, ζ, 0)": {"ζ = 0": [-91, 0, 0, 0, 49, 49, 73, 78, 120, 143, 167, 185, 228, 228, 276, 298, 367, 368, 425, 425, 436, 451, 510, 555, 587, 587, 612, 612, 950, 957, 957, 1052, 1070, 1108, 1151, 1200], "ζ = 1/3*": [-19, 67, 67, 95, 125, 125, 168, 168, 174, 227, 227, 240, 240, 240, 263, 279, 337, 337, 352, 390, 390, 419, 521, 521, 592, 613, 629, 629, 965, 965, 988, 1043, 1043, 1122, 1122, 1195], "ζ = 1/2": [-58, 52, 55, 75, 96, 103, 162, 163, 167, 191, 219, 233, 248, 277, 278, 282, 295, 343, 362, 399, 411, 417, 520, 541, 582, 615, 619, 633, 952, 961, 990, 1039, 1047, 1116, 1130, 1207]}, "(0, 0, ζ)": {"ζ = 0": [-91, 0, 0, 0, 49, 49, 73, 73, 143, 167, 167, 169, 228, 228, 276, 298, 298, 368, 368, 425, 425, 481, 555, 555, 587, 587, 612, 612, 950, 950, 957, 957, 1064, 1070, 1200, 1203], "ζ = 1/4*": [-91, -31, -31, 38, 38, 53, 77, 77, 143, 153, 176, 176, 222, 222, 280, 299, 299, 370, 370, 424, 424, 481, 555, 556, 586, 586, 613, 613, 950, 950, 956, 956, 1063, 1070, 1200, 1202], "ζ = 1/2": [-91, -56, -56, 62, 62, 70, 70, 89, 128, 143, 185, 185, 214, 214, 283, 300, 300, 373, 373, 422, 422, 481, 554, 556, 584, 584, 614, 614, 950, 950, 956, 956, 1063, 1071, 1200, 1202]}}, "density_of_states": {"bin_width_cm-1": 100, "percent_of_modes": [12, 15, 16, 10, 6, 9, 8, 0, 0, 9, 6, 6, 2], "percent_imaginary": 2.0}, "mean_frequency_cm-1": null, "zero_point_energy_meV_per_atom": null, "vibrational_entropy_J_per_K_mol_atoms": null, "isochoric_heat_capacity_J_per_K_mol_atoms": null}, "structure": {"cell": {"a": 5.155, "c": 7.361}, "sites": [["Ba", "1a", 0, 0, 0], ["Ti", "1b", 0, 0, 0.5], ["P", "2d", "1/3", "2/3", 0.2683], ["O", "2d", "1/3", "2/3", 0.0636], ["O", "6i", 0.1714, 0.8286, 0.3404]], "relaxed_in": "r²SCAN", "starting_structure": "a calculated one from the Alexandria database"}, "ground_state": {"method": "r²SCAN", "program": "our DFT code", "energy_above_hull_meV_per_atom": 18, "magnetic_order": "none"}, "notes_on_the_results": {"notes": ["There are imaginary modes at 4 of the 4 wavevectors that were calculated. The lowest calculated mode is 91i cm⁻¹ at Γ. It has 100% of its kinetic energy on O, and moves the atoms mostly perpendicular to c. O moves furthest. So the crystal would distort at 0 K, unless zero-point motion prevents it. Heat can make such a structure stable, which harmonic phonons can't show.", "The sums over the modes don't count as values, since they need every mode to be real. With every imaginary mode, which is 2.0% of all, taken as a real one of the same size, the sums over the zone give a mean frequency of 465 cm⁻¹, a zero-point energy of 86.5 meV per atom, and at 298 K an entropy of 19.6 and a heat capacity of 16.8 J/(K·mol of atoms). The lowest gap in the spectrum runs from 481 to 510 cm⁻¹.", "The remaining notes are on the crystal's structure and ground state.", "The crystal lies 18 meV per atom above another structure of this formula, one from the Materials Project in space group C2/m."]}, "run_times": {"this_property": ["Our DFT code, r²SCAN single point, 13 runs (12 atoms, 144 k-points): 11 to 29 s each on 4 vCPUs (AMD EPYC), summing to 5.5 min.", "Our DFT code, r²SCAN single point, 29 runs (24 atoms, 72 k-points): 11 to 17 s each on 16 vCPUs, summing to 6.9 min.", "Our DFT code, r²SCAN DFPT permittivity and Born charges with their ground state (12 atoms, 108 k-points, further k-points of its own for the field's response): 10 s on 16 vCPUs (AMD EPYC).", "phonopy, phonon spectrum and thermal properties from given force constants (12 atoms): 4 s on 4 vCPUs (AMD EPYC).", "phonopy, phonon density of states from given force constants (12 atoms): 3 s on 4 vCPUs (AMD EPYC).", "phonopy, phonon dispersion from given force constants (12 atoms): 1 s on 4 vCPUs (AMD EPYC).", "Together these used 2.3 vCPU-hours."]}}